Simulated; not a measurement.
{"material": "amorphous Sb₅₇Ga₅Se₃₈", "nominal_atomic_percent": {"Ga": 5.0, "Sb": 57.0, "Se": 38.0}, "how_its_cells_were_made": "A learned potential (a NEP) cooled 6 melts of about 100 atoms (starting temperature 1200 K) at 0.7 K/ps, under 0.3 GPa, and another, PET-MAD, annealed them. VASP, in r²SCAN+rVV10 without spin, then relaxed each glass's atoms and volume at 0 K. The melts were cooled under a load, which was chosen to bring six trial glasses near their measured densities. So fast a quench leaves more disorder than a real glass has, and the composition may really crystallise or unmix.", "cell": "Number 3 of 6. One cell's values scatter about the glass's.", "atoms_in_the_cell": {"Ga": 5, "Sb": 57, "Se": 38}, "structure": {"method": "A learned potential's quench, last relaxed in r²SCAN+rVV10 by our DFT code.", "cubic_cell_side_angstrom": 14.547, "positions_angstrom": {"Ga": [[9.59, 6.78, 9.96], [5.41, 9.63, 5.85], [5.22, 2.13, 5.72], [8.65, 7.6, 6.36], [3.27, 12.26, 7.55]], "Sb": [[0.66, 10.26, 1.19], [2.51, 5.57, 11.37], [8.67, 12.63, 1.24], [10.77, 10.7, 14.41], [1.38, 6.38, 7.15], [4.62, 6.48, 13.1], [3.53, 7.47, 9.54], [6.93, 0.69, 11.6], [5.92, 3.88, 12.81], [8.56, 10.42, 3.12], [1.79, 0.11, 5.45], [6.83, 1.54, 1.23], [8.11, 12.61, 11.33], [11.36, 14.36, 9.93], [1.9, 12.62, 14.15], [12.6, 11.83, 1.85], [5.98, 9.88, 1.92], [11.14, 4.96, 3.91], [4.73, 0.61, 9.73], [1.53, 8.74, 5.43], [14.3, 7.82, 2.77], [8.45, 14.37, 5.73], [12.03, 3.12, 8.08], [0.98, 0.6, 0.52], [7.27, 4.29, 8.77], [1.38, 3.72, 6.16], [7.67, 9.01, 13.12], [10.24, 8.51, 1.65], [13.05, 9.66, 12.96], [12.44, 2.91, 13.33], [0.63, 0.77, 9.03], [5.15, 0.13, 13.84], [2.23, 11.4, 3.36], [13.14, 6.91, 6.67], [1.65, 2.04, 12.56], [5.84, 5.7, 4.44], [8.29, 10.92, 7.7], [13.44, 6.83, 0.22], [2.86, 9.01, 14.32], [5.73, 8.95, 10.86], [13.54, 6.37, 9.59], [9.88, 2.4, 3.31], [1.03, 4.84, 0.09], [12.69, 0.34, 0.15], [12.08, 9.17, 10.27], [12.35, 0.93, 3.01], [12.15, 9.48, 3.59], [6.73, 11.67, 13.68], [3.18, 6.46, 1.08], [3.93, 11.1, 11.5], [5.17, 5.87, 7.38], [11.88, 4.63, 1.06], [14.3, 11.82, 11.49], [9.55, 3.18, 13.03], [1.63, 9.89, 10.19], [1.09, 7.96, 12.3], [2.71, 4.03, 3.65]], "Se": [[10.1, 1.81, 5.84], [4.61, 8.65, 3.83], [13.05, 3.97, 5.26], [0.97, 12.9, 7.87], [6.87, 13.93, 2.68], [3.67, 12.62, 1.51], [4.94, 3.49, 10.46], [8.12, 6.89, 4.14], [7.03, 3.47, 4.92], [9.5, 9.2, 10.26], [6.75, 11.57, 5.62], [7.49, 5.91, 10.8], [2.68, 14.49, 11.35], [13.67, 0.43, 11.18], [9.52, 5.78, 7.72], [6.76, 7.73, 0.68], [4.94, 12.37, 9.29], [14.17, 3.81, 9.5], [3.89, 2.54, 14.0], [9.5, 5.17, 0.26], [10.25, 2.2, 9.91], [12.64, 11.57, 9.46], [6.6, 8.24, 7.48], [10.09, 9.49, 6.45], [3.95, 13.29, 5.51], [3.7, 1.56, 3.81], [9.8, 13.07, 7.53], [10.41, 13.42, 12.24], [3.35, 9.83, 7.16], [0.47, 13.3, 3.66], [13.08, 0.81, 7.41], [14.09, 9.44, 6.89], [11.49, 5.98, 11.2], [3.78, 3.34, 7.3], [9.08, 1.06, 14.55], [6.5, 0.76, 7.26], [10.93, 13.29, 3.36], [0.48, 3.72, 2.43]]}}, "density": {"method": "The volume that VASP's r²SCAN+rVV10 gave after the learned potential's quench.", "known_error": "It was about 4% under the measured density in 32 chalcogenide glasses and films.", "g_per_cm3": 5.55}, "thermal_conductivity": {"method": "Calculated by the harmonic theory of Allen and Feldman, in r²SCAN+rVV10 without spin, by our plane-wave PAW DFT code. That relaxed the cell's atoms again at its volume, to 0.003 eV/Å, and found its force constants by perturbation theory, at 420 eV and Γ. They were interpolated to 4×4×4 wavevectors. The long-ranged forces of the Born charges are left out in this cell, where the filled and empty levels at that k-point, which may be a defect's, lie within 0.5 eV, and the levels there are smeared by 0.05 eV. A mode's diffusivity sums its couplings to the others by the heat flux, and we gave that sum's delta function a Gaussian's standard deviation of 0.33 meV, which is four spacings of the lower half of the modes. The modes have Bose–Einstein statistics, and the structure is frozen at every temperature. Anharmonicity, the long free paths of sound waves, any electrons' heat and a film's interfaces are left out.", "known_error": "It usually reads low, and it failed its check on changes. For about 35 chalcogenide glasses and films at room temperature, it gave a median of about 0.75 of the measured value, and 0.6 to 1.15 for eight in ten. Most bulk selenides read about 0.7, as did Ge₂Sb₂Te₅, the best-measured film, while one laboratory's films and two Te-rich glasses mostly read high. It followed the changes among bulk Ge–Ga–Se glasses, but among like tellurides it did worse than assuming none. Other temperatures are unchecked, and many such glasses soften or crystallise below 600 K.", "at_300_k_w_per_m_k": 0.159, "along_x_y_and_z_at_300_k_w_per_m_k": [0.171, 0.173, 0.133], "by_temperature_w_per_m_k": {"100 K": 0.147, "150 K": 0.154, "200 K": 0.157, "250 K": 0.158, "300 K": 0.159, "400 K": 0.16, "500 K": 0.16, "600 K": 0.16}}, "run_times": ["r²SCAN+rVV10 relaxation, perturbation theory and Allen–Feldman sums in our DFT code (100 atoms): 3,523 s on 16 vCPUs (AMD EPYC)."]}